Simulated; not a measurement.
{"title": "Ge₂H₆(g) → GeH₃* + GeH₃*, at the two atoms of one dimer (bare Si and bare Si) on otherwise H-covered Si(001)-2×1, with one Ga atom just under the site", "sort": "dissociative adsorption", "process": "epitaxy on Si from the vapour, or its doping, pretreatment or contamination", "equation": "Ge₂H₆(g) → GeH₃* + GeH₃*", "surface": "H-covered Si(001)-2×1, with one Ga atom just under the site: rows of dimers, eight to a cell. Each dangling bond bears H, except at the reacting site. The site is the two atoms of one dimer (Si and Si), which are bare. What it costs to uncover a site isn't counted. In the equation, * marks a group on the surface.", "molecules": ["digermane"], "series": [{"series": "dissociative adsorption, as a guest atom changes (reaction: Ge₂H₆(g) → GeH₃* + GeH₃*; crystal: Si; face: (001)-2×1; cover of the other sites: H; at the two atoms of one dimer (bare Si and bare Si))", "what_changes": "a guest atom", "here": "with one Ga atom just under the site"}, {"series": "dissociative adsorption, as the reaction changes (crystal: Si; face: (001)-2×1; cover of the other sites: H; a guest atom: with one Ga atom just under the site; at the two atoms of one dimer (bare Si and bare Si))", "what_changes": "the reaction", "here": "Ge₂H₆(g) → GeH₃* + GeH₃*"}], "method": {"slab": "The slab has 7 atomic layers, and was built at the bulk's r²SCAN+rVV10 lattice constants. Its lowest two layers are held, as is the underside's ending of H. The top's reconstruction and cover were chosen, and weren't tested against others. For this record DFT relaxed all but the 64 held atoms of the slab's 158 (GaSi₁₁₁H₄₆), in a periodic cell of 15.37 by 15.37 Å at 90° (2.36 nm²) that is 27.5 Å high.", "dft": "Plane-wave PAW DFT in our DFT code, with a cutoff of 510 eV (around which the plane waves fade out), the single k-point (0.25, 0.25), Gaussian smearing of 0.02 eV and a dipole correction. Each gas is one molecule in a box, at the same cutoff. Structures were converged on r²SCAN+rVV10's own forces, to 0.03 eV/Å unless a doubt says otherwise, by our optimiser, in which a learned potential only chooses the next point. Each energy is then a single point with a search for lower electronic states, magnetic ones included. The values in HSE06-D3(BJ), rev-vdW-DF2 and RPBE are such single points on r²SCAN+rVV10's structures, and not those methods' own minima or saddles. RPBE has no dispersion term, so can put a state that dispersion binds, as it does a large adsorbed molecule, far too high.", "search": "Paths were searched with the potential PET-MAD (PET-MAD-S 1.6, learned from r²SCAN without spin), with D3(BJ) added. From 2 choices of reacting atoms it relaxed 107 poses with the bonds half made, tried to climb from 15 of them to saddles, and drove the bonds from 10 other starts, and found 8 paths, repeats included. 3 of the lowest paths were then tried in DFT. The record gives one that runs downhill from the gas if there is one, and otherwise the lowest, preferring those without side reactions. Each saddle has a negative curvature in DFT, and was followed down on both sides. A lower path, or another reaction altogether, may exist. Any barrier between the gas and the path's start wasn't searched for in DFT.", "zero_point_terms": "They are harmonic, from the vibrations of 14 atoms at and around the reacting bonds, with all the others held. Each is for r²SCAN+rVV10's own states, and needn't suit a method whose value is between others."}, "known_errors": ["This sort of step missed our check against measurements. Against 3 measured activation energies of hydrides' and HCl's sticking on Si(001) and Ge(001), with zero-point terms added and the lowest of our mechanisms for each, r²SCAN+rVV10 was off by 0.33 eV on average (98% of their mean size), and too low in each. On the same structures the error was 0.26 eV (77%) in HSE06-D3(BJ), 0.21 eV (62%) in rev-vdW-DF2, 0.19 eV (57%) in RPBE. An apparent activation energy of sticking is only a rough measure of the saddle's energy from the gas.", "In 94 random steps of this kind, a second search with two to four times the tries found a path more than 0.1 eV lower, or one with no barrier, in 6, where barriers averaged 1.0 eV. Six slower ones hadn't ended, and neither search can find a mechanism that wasn't among its routes.", "On our structures, mostly of non-metals, VASP's single points repeated 133 of r²SCAN+rVV10's barriers to 0.008 eV on average (1% of their mean size), and 159 reaction energies to 0.012 eV (1%). A finer k-mesh moved such values by under 0.01 eV on average (under 1%), and by 0.17 eV at most.", "Energies are electronic ones, extrapolated to no smearing, with no zero-point, thermal or entropy terms and no spin–orbit coupling. They hold for this slab and coverage, and the slab's size wasn't varied for this case."], "doubts": ["Some of these results are doubtful; see the notes after them."], "reacting_bonds": {"site_and_mechanism": "GeH₃ goes to a surface Si atom and GeH₃ to the other", "bonds_to_form": ["Ge159–Si12", "Ge160–Si11"], "bonds_to_break": ["Ge159–Ge160"]}, "outcome": "One saddle was found on the path.", "values": [{"quantity": "barrier", "definition": "The energy of the saddle less that of the path's start.", "eV": {"r²SCAN+rVV10": 0.52, "HSE06-D3(BJ)": 0.55, "rev-vdW-DF2": 0.42, "RPBE": 0.54}, "agreement": "The slab's 3 methods with dispersion span 0.13 eV, or 25% of r²SCAN+rVV10's value.", "zero_point_term_to_add_eV": {"r²SCAN+rVV10": -0.08}}, {"quantity": "saddle's energy from the gas", "definition": "The energy of the saddle less that of the reactants apart. It's negative where the saddle lies below the gas's level.", "eV": {"r²SCAN+rVV10": 0.06, "HSE06-D3(BJ)": -0.06, "rev-vdW-DF2": 0.01, "RPBE": 0.69}, "agreement": "The slab's 3 methods with dispersion disagree on the sign, and span 0.12 eV. RPBE, without dispersion, has the same sign as r²SCAN+rVV10.", "zero_point_term_to_add_eV": {"r²SCAN+rVV10": -0.07}}, {"quantity": "reverse barrier, with further reactions", "definition": "The energy of the saddle less that of the path's end. It isn't that of the equation as written, since other bonds have changed too (in the path's end, Si11–H161 formed, and Ge160–H161 parted).", "eV": {"r²SCAN+rVV10": 0.85, "HSE06-D3(BJ)": 0.84, "rev-vdW-DF2": 0.83, "RPBE": 0.85}, "agreement": "The slab's 3 methods with dispersion span 0.02 eV, or 2% of r²SCAN+rVV10's value.", "zero_point_term_to_add_eV": {"r²SCAN+rVV10": -0.03}}, {"quantity": "largest rise", "definition": "Each method's own largest rise from one state to a later one, between the reactants and the products, among the states that it calculated. In r²SCAN+rVV10 it's from the path's start to the saddle.", "eV": {"r²SCAN+rVV10": 0.52, "HSE06-D3(BJ)": 0.55, "rev-vdW-DF2": 0.42, "RPBE": 0.69}, "agreement": "The slab's 3 methods with dispersion span 0.13 eV, or 25% of r²SCAN+rVV10's value.", "zero_point_term_to_add_eV": {"r²SCAN+rVV10": -0.08}}, {"quantity": "adsorption energy", "definition": "The energy of the path's start less that of the reactants apart. It's negative where the gas binds, before it reacts. Only places near the reacting sites were searched.", "eV": {"r²SCAN+rVV10": -0.46, "HSE06-D3(BJ)": -0.6, "rev-vdW-DF2": -0.41, "RPBE": 0.15}, "agreement": "The slab's 3 methods with dispersion agree on the sign, and span 0.19 eV, or 41% of r²SCAN+rVV10's value. RPBE, without dispersion, has the opposite sign to r²SCAN+rVV10.", "zero_point_term_to_add_eV": {"r²SCAN+rVV10": 0.01}}, {"quantity": "reaction energy, with further reactions", "definition": "The energy of the path's end less that of the reactants apart. It's negative where the step releases energy. The product is the minimum in which this path ends, and may not be the lowest. It isn't that of the equation as written, since other bonds have changed too (in the path's end, Si11–H161 formed, and Ge160–H161 parted).", "eV": {"r²SCAN+rVV10": -0.79, "HSE06-D3(BJ)": -0.9, "rev-vdW-DF2": -0.82, "RPBE": -0.16}, "agreement": "The slab's 3 methods with dispersion agree on the sign, and span 0.11 eV, or 14% of r²SCAN+rVV10's value. RPBE, without dispersion, has the same sign as r²SCAN+rVV10.", "zero_point_term_to_add_eV": {"r²SCAN+rVV10": -0.04}}, {"quantity": "reaction energy to the lowest product found", "definition": "The same equation's energy, to the lowest product of a separate search over sites and conformers, which a learned potential proposed and DFT relaxed. No path to that product was calculated. This case's series take this value. Its route or site, before it relaxed: GeH₃ goes to a surface Si atom and GeH₃ to the other. In it Si11 is bonded to Si27, Ge159, Si12 and Ga23; Si12 is bonded to Si28, Si24, Ge160 and Si11; Ge159 is bonded to H164, H165, H166 and Si11; Ge160 is bonded to H163, H161, H162 and Si12.", "eV": {"r²SCAN+rVV10": -1.92, "HSE06-D3(BJ)": -2.03, "rev-vdW-DF2": -1.88, "RPBE": -1.27}, "agreement": "The slab's 3 methods with dispersion agree on the sign, and span 0.15 eV, or 8% of r²SCAN+rVV10's value. RPBE, without dispersion, has the same sign as r²SCAN+rVV10."}], "rate_constants": {"about": "log₁₀ of rates in s⁻¹ over one saddle at one site, by harmonic transition-state theory. Each takes its method's energies, and r²SCAN+rVV10's quantum vibrations of the atoms that the zero-point terms cover, with those under 50 cm⁻¹ raised to that. The spread is that of the methods with dispersion. It isn't the whole error, since tunnelling, other paths, anharmonic motion and the other atoms' entropy are left out. None is given where a barrier is too low for the theory, or from a molecule that the method binds by under 3kT. They haven't been checked against measurements, and aren't rates of growth or etching.", "tables": [{"of": "From the gas over the saddle. It's for a free site and an ideal gas at 1 Torr, and holds while adsorbed molecules mostly desorb again. None is given where they would mostly fill the site.", "rates": [{"celsius": 400, "log10_per_second": {"r²SCAN+rVV10": 1.3, "HSE06-D3(BJ)": 2.2, "rev-vdW-DF2": 1.7, "RPBE": -3.4}, "spread_in_decades": 0.9}, {"celsius": 600, "log10_per_second": {"r²SCAN+rVV10": 1.5, "HSE06-D3(BJ)": 2.2, "rev-vdW-DF2": 1.8, "RPBE": -2.1}, "spread_in_decades": 0.7}, {"celsius": 800, "log10_per_second": {"r²SCAN+rVV10": 1.7, "HSE06-D3(BJ)": 2.3, "rev-vdW-DF2": 1.9, "RPBE": -1.3}, "spread_in_decades": 0.6}, {"celsius": 1000, "log10_per_second": {"r²SCAN+rVV10": 1.9, "HSE06-D3(BJ)": 2.3, "rev-vdW-DF2": 2.1, "RPBE": -0.6}, "spread_in_decades": 0.4}]}, {"of": "From the path's start over the saddle. The molecule can desorb instead, so this doesn't rank gases by how readily they react.", "rates": [{"celsius": 400, "log10_per_second": {"r²SCAN+rVV10": 9.2, "HSE06-D3(BJ)": 9.0, "rev-vdW-DF2": 9.9, "RPBE": null}, "spread_in_decades": 0.9}, {"celsius": 600, "log10_per_second": {"r²SCAN+rVV10": 10.0, "HSE06-D3(BJ)": 9.8, "rev-vdW-DF2": 10.6, "RPBE": null}, "spread_in_decades": 0.8}, {"celsius": 800, "log10_per_second": {"r²SCAN+rVV10": 10.5, "HSE06-D3(BJ)": 10.4, "rev-vdW-DF2": 11.0, "RPBE": null}, "spread_in_decades": 0.6}, {"celsius": 1000, "log10_per_second": {"r²SCAN+rVV10": 10.9, "HSE06-D3(BJ)": 10.8, "rev-vdW-DF2": 11.2, "RPBE": null}, "spread_in_decades": 0.4}]}]}, "states": {"about": "All of these are r²SCAN+rVV10's, unless a key names another method. An atom's number is its place in the cell, and a bonded neighbour is any atom within about 1.3 times the sum of the covalent radii, which at a saddle can be a mere contact. Energies count from the surface before the step, with any arriving gas far away. An imaginary wavenumber is from DFT's curvature along a direction that the optimiser's model gave, so its size is a lower limit. Stiff vibrations are the harmonic ones above 1300 cm⁻¹, of the atoms around the reacting bonds alone. Bader's charges are left out where their basins were doubtful, and on a slab with covalent bonds between like atoms, where their signs can mislead. Löwdin's are on another scale, and are too positive by the electrons that their orbitals miss, as their mean shows. Atoms' moments are Hirshfeld's. A slab's gap and edges are those of the whole thin slab at its k-points, surface states and underside included, so they aren't the material's own. Those points omit Γ, so they can overstate even the slab's gap, and serve only to compare states. Where a molecule has no bound empty level, its LUMO is a state of its box. The dipole is the whole cell's, and is positive where its positive end is on top.", "in_order": [{"state": "the surface before the step", "is": "a minimum", "bonded_neighbours_Å": {"Si11": "Ga23 2.32, Si27 2.33, Si12 2.34", "Si12": "Si28 2.33, Si11 2.34, Si24 2.34"}, "loewdin_charges_e": {"Si11": 0.19, "Si12": 0.04, "mean of all atoms": 0.04}, "moments_muB": {"cell": 1.0, "Si12": 0.53}, "gap_eV": {"r²SCAN+rVV10": 0.85, "HSE06-D3(BJ)": 1.17}, "band_edges_from_the_vacuum_eV": {"r²SCAN+rVV10": {"highest_filled": -5.12, "lowest_empty": -4.27}, "HSE06-D3(BJ)": {"highest_filled": -5.29, "lowest_empty": -4.12}}, "dipole_e_Å": 0.23}, {"state": "the arriving gas", "is": "a molecule of Ge₂H₆", "lengths_Å": {"Ge159–Ge160": 2.4}, "stiff_vibrations_per_cm": [2136, 2141, 2145, 2146, 2155, 2156], "bonded_neighbours_Å": {"Ge159": "H166 1.52, H165 1.52, H164 1.52, Ge160 2.40", "Ge160": "H162 1.52, H163 1.52, H161 1.52, Ge159 2.40"}, "loewdin_charges_e": {"Ge159": 0.28, "Ge160": 0.28, "mean of all atoms": 0.04}, "homo_lumo_gap_eV": {"r²SCAN+rVV10": 6.99, "HSE06-D3(BJ)": 7.16}}, {"state": "the path's start", "is": "a minimum", "energy_eV": -0.46, "lengths_Å": {"Ge159–Si12": 3.9, "Ge160–Si11": 3.13, "Ge159–Ge160": 2.4}, "stiff_vibrations_per_cm": [1633, 2113, 2141, 2164, 2169, 2180], "bonded_neighbours_Å": {"Si11": "H161 1.77, Si27 2.34, Si12 2.37, Ga23 2.37", "Si12": "Si28 2.34, Si24 2.34, Si11 2.37", "Ge159": "H164 1.52, H166 1.52, H165 1.52, Ge160 2.40", "Ge160": "H163 1.52, H162 1.53, H161 1.62, Ge159 2.40"}, "loewdin_charges_e": {"Si11": 0.21, "Si12": -0.01, "Ge159": 0.3, "Ge160": 0.37, "mean of all atoms": 0.04}, "moments_muB": {"cell": 1.0, "Si12": 0.53}, "gap_eV": {"r²SCAN+rVV10": 1.01, "HSE06-D3(BJ)": 1.33}, "dipole_e_Å": 0.74, "other_bonds_since_the_reactants": "Si11–H161 formed"}, {"state": "the saddle", "is": "a saddle", "energy_eV": 0.06, "lengths_Å": {"Ge159–Si12": 2.64, "Ge160–Si11": 3.01, "Ge159–Ge160": 2.56}, "angles_deg": {"Ge160–Ge159–Si12": 78, "Ge159–Ge160–Si11": 95}, "imaginary_wavenumber_per_cm": 183, "stiff_vibrations_per_cm": [1423, 1903, 1972, 2002, 2111, 2153], "bonded_neighbours_Å": {"Si11": "H161 1.70, Si27 2.34, Si12 2.37, Ga23 2.38", "Si12": "Si28 2.34, Si24 2.35, Si11 2.37, Ge159 2.64", "Ge159": "H166 1.52, H164 1.55, H165 1.56, Ge160 2.56, Si12 2.64", "Ge160": "H163 1.53, H162 1.55, H161 1.69, Ge159 2.56"}, "loewdin_charges_e": {"Si11": 0.19, "Si12": 0.06, "Ge159": 0.24, "Ge160": 0.37, "mean of all atoms": 0.04}, "moments_muB": {"cell": 1.0, "Si12": 0.22, "Ge160": 0.21}, "gap_eV": {"r²SCAN+rVV10": 0.66, "HSE06-D3(BJ)": 0.98}, "dipole_e_Å": 0.54, "other_bonds_since_the_reactants": "Si11–H161 formed"}, {"state": "the path's end", "is": "a minimum", "energy_eV": -0.79, "lengths_Å": {"Ge159–Si12": 2.37, "Ge160–Si11": 2.46, "Ge159–Ge160": 3.92}, "stiff_vibrations_per_cm": [1552, 2008, 2046, 2122, 2137, 2138], "bonded_neighbours_Å": {"Si11": "H161 1.61, Si27 2.36, Si12 2.39, Ge160 2.46, Ga23 2.57", "Si12": "Si24 2.35, Si28 2.37, Si11 2.39, Ge159 2.37", "Ge159": "H166 1.53, H165 1.53, H164 1.53, Si12 2.37", "Ge160": "H163 1.55, H162 1.55, H161 1.84, Si11 2.46"}, "loewdin_charges_e": {"Si11": 0.19, "Si12": 0.06, "Ge159": 0.24, "Ge160": 0.17, "mean of all atoms": 0.04}, "moments_muB": {"cell": 1.0, "Ge160": 0.31, "Si11": 0.13, "Ga23": 0.13}, "gap_eV": {"r²SCAN+rVV10": 0.55, "HSE06-D3(BJ)": 0.89}, "dipole_e_Å": 0.32, "other_bonds_since_the_reactants": "Si11–H161 formed, and Ge160–H161 parted"}]}, "structures": {"about": "Positions in Å of the reacting groups and the atoms that hold them, with the vacuum along +z. The slab is periodic in its plane, so two bonded atoms may be printed a cell apart. The minima and saddles are r²SCAN+rVV10's.", "the path's start": "Si11 8.50 7.67 14.76; Si12 10.86 7.69 14.91; Ga23 7.67 5.63 13.90; Si24 11.45 5.72 13.78; Si27 7.80 9.65 13.73; Si28 11.46 9.63 13.75; Ge159 9.96 6.50 18.51; Ge160 8.67 8.40 17.79; H161 7.94 7.93 16.42; H162 7.45 8.76 18.65; H163 9.45 9.65 17.44; H164 11.43 6.85 18.50; H165 9.51 6.13 19.92; H166 9.66 5.36 17.56", "the saddle": "Si11 8.46 7.68 14.81; Si12 10.83 7.69 14.86; Ga23 7.69 5.63 13.88; Si24 11.44 5.71 13.75; Si27 7.79 9.66 13.76; Si28 11.46 9.64 13.74; Ge159 11.69 7.56 17.35; Ge160 9.26 8.33 17.63; H161 8.15 7.78 16.48; H162 8.50 7.95 18.92; H163 9.18 9.85 17.46; H164 13.04 8.04 16.74; H165 11.79 8.27 18.73; H166 11.72 6.07 17.62", "the path's end": "Si11 8.56 7.79 14.98; Si12 10.95 7.64 15.01; Ga23 7.75 5.65 13.79; Si24 11.44 5.72 13.75; Si27 7.78 9.64 13.74; Si28 11.43 9.60 13.77; Ge159 11.83 7.57 17.21; Ge160 8.05 8.57 17.25; H161 7.66 7.15 16.15; H162 8.31 7.55 18.37; H163 6.54 8.90 17.34; H164 13.27 7.06 17.15; H165 11.82 8.94 17.87; H166 11.02 6.61 18.07"}, "notes_on_the_results": {"doubts": ["At the path's end one of a fragment's own H atoms bridges to its site. The equation's product has no such bridge, and the way on to it wasn't calculated.", "By the path's end, Si11–H161 formed, and Ge160–H161 parted too. The equation doesn't show that, and the energies include it."]}, "run_times": ["relaxations with the learned potential PET-MAD and D3(BJ) (158 atoms): 66 s on 8 vCPUs (AMD EPYC).", "search for the step's paths with the learned potential PET-MAD and D3(BJ) (166 atoms): 5,671 s on 16 vCPUs (AMD EPYC).", "r²SCAN+rVV10 relaxation in our DFT code, with the learned potential PET-MAD choosing the steps, 6 runs (158 to 166 atoms): 269 to 742 s each on 16 vCPUs (AMD EPYC).", "r²SCAN+rVV10 single point in our DFT code, with a search for lower electronic states, 9 runs (158 to 166 atoms): 257 to 734 s each on 16 vCPUs (AMD EPYC, Intel Xeon).", "r²SCAN+rVV10 relaxation of a molecule in our DFT code, with the learned potential PET-MAD choosing the steps (8 atoms): 21 s on 8 vCPUs (AMD EPYC).", "r²SCAN+rVV10 single point of a molecule in our DFT code, with a search for lower electronic states (8 atoms): 20 s on 8 vCPUs (AMD EPYC).", "r²SCAN+rVV10 search for saddles and their ends in our DFT code, with the learned potential PET-MAD choosing the steps (166 atoms): 4,481 s on 16 vCPUs (AMD EPYC).", "rev-vdW-DF2 single point of a molecule in our DFT code, with a search for lower electronic states (8 atoms): 14 s on 8 vCPUs (AMD EPYC).", "RPBE single point of a molecule in our DFT code, with a search for lower electronic states (8 atoms): 6 s on 8 vCPUs (AMD EPYC).", "HSE06-D3(BJ) single point of a molecule in our DFT code, with a search for lower electronic states (8 atoms): 18 s on 8 vCPUs (AMD EPYC).", "rev-vdW-DF2 single point in our DFT code, with a search for lower electronic states, 2 runs (158 to 166 atoms): 162 to 251 s each on 16 vCPUs (AMD EPYC).", "RPBE single point in our DFT code, with a search for lower electronic states, 2 runs (158 to 166 atoms): 88 to 244 s each on 16 vCPUs (AMD EPYC).", "HSE06-D3(BJ) single point in our DFT code, with a search for lower electronic states, 2 runs (158 to 166 atoms): 20 to 22 s each on one H200.", "rev-vdW-DF2 single points on 3 structures in our DFT code, with a search for lower electronic states (166 atoms): 376 s on 16 vCPUs (AMD EPYC).", "RPBE single points on 3 structures in our DFT code, with a search for lower electronic states (166 atoms): 511 s on 16 vCPUs (AMD EPYC).", "HSE06-D3(BJ) single points on 3 structures in our DFT code, with a search for lower electronic states (166 atoms): 79 s on one H200.", "r²SCAN+rVV10 force constants by finite differences in our DFT code, 4 runs (158 to 166 atoms): 1,241 to 3,504 s each on 16 vCPUs (AMD EPYC, Intel Xeon).", "r²SCAN+rVV10 force constants by finite differences in our DFT code (8 atoms): 106 s on 8 vCPUs (AMD EPYC).", "search for the lowest product with the learned potential PET-MAD and D3(BJ) (166 atoms): 364 s on 16 vCPUs (AMD EPYC)."]}